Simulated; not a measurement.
{"formula": "La4NiSn8", "space_group": "Pmm2", "property": "plasma frequency and Fermi velocity", "method": {"name": "r²SCAN", "program": "The DFT code and BoltzTraP2 26.3.1", "known_error": "In our tests on 28 metals, its plasma frequencies missed the measured ones by 13% in the median and were mostly too high, most of all in the magnets Fe and FeSn, at 1.7 and 2.6 times the measured."}, "notes": ["BoltzTraP2 interpolated the bands from 118 irreducible k-points. The sums over the Fermi surface are at 300 K, without spin–orbit coupling. The plasma frequency is Drude's, unscreened. All electrons are taken to have one mean free path λ, which isn't calculated. Correlations that make electrons heavier are left out."], "structure": {"cell": {"a": 4.478, "b": 4.564, "c": 17.914}, "sites": [["La", "1a", 0, 0, 0], ["La", "1b", 0, 0.5, 0.5016], ["La", "1c", 0.5, 0, 0.2097], ["La", "1d", 0.5, 0.5, 0.7117], ["Ni", "1a", 0, 0, 0.7947], ["Sn", "1a", 0, 0, 0.3578], ["Sn", "1a", 0, 0, 0.6541], ["Sn", "1b", 0, 0.5, 0.1597], ["Sn", "1b", 0, 0.5, 0.8626], ["Sn", "1c", 0.5, 0, 0.5502], ["Sn", "1c", 0.5, 0, 0.8619], ["Sn", "1d", 0.5, 0.5, 0.0541], ["Sn", "1d", 0.5, 0.5, 0.3536]], "relaxed_in": "r²SCAN", "starting_structure": "a calculated one from the Alexandria database"}, "values": {"plasma_frequency_eV": 3.26, "rms_fermi_velocity_1e5_m_per_s": 5.78, "resistivity_times_mean_free_path_1e-16_ohm_m2": 28.7, "lowest_plasma_frequency_eV": 1.25, "highest_plasma_frequency_eV": 4.15, "resistivity_times_mean_free_path_along_best_axis_1e-16_ohm_m2": 17.8, "resistivity_times_mean_free_path_along_worst_axis_1e-16_ohm_m2": 148}, "ground_state": {"method": "r²SCAN", "program": "dft", "energy_above_hull_meV_per_atom": 13, "magnetic_order": "none"}, "notes_on_the_results": {"notes": ["The plasma frequency is 4.15 eV along a, 3.62 along b and 1.25 along c, with a root mean square of 3.26. On their own k-mesh, these sums have 0.34 states per eV and atom at the Fermi level.", "The resistivity times λ is 17.8 × 10⁻¹⁶ Ω m² along a, 24.0 along b and 148 along c, with a harmonic mean of 28.7."]}, "run_times": {"this_property": ["r²SCAN single point with band energies, 3 runs (13 atoms, 140 k-points): from 23 s (bands at 52 k-points) to 80 s (bands at 320 k-points) on 16 vCPUs (AMD EPYC), summing to 2.1 min.", "BoltzTraP2, band interpolation and Boltzmann transport, 2 runs (13 atoms, 8 bands): 5 s (52 irreducible k-points) and 5 s (118 irreducible k-points) on 4 vCPUs (AMD EPYC).", "Together these used 35 vCPU-minutes."]}}